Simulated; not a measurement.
{"material": "I4₁/amd HfSiO₄(110) on Pm-3m RuAl(100)", "what": "A dielectric film's permittivity, and the inverse capacitance of its ideal interface, calculated in r²SCAN+rVV10", "check_against_measurements": "The interface capacitance from this method failed its check against measurements, so it is only an ideal, abrupt interface's and shouldn't be taken for a real device's. On six measured capacitors it did worse than guessing, being about 60 m²/F too low for two of amorphous Al₂O₃, for which sapphire stood in, and from 7 too low to 9 too high for the others. The permittivities were far better than guessing, but also missed the bars that were set beforehand: the static one through a few crystals with soft modes, and the electronic one narrowly.", "cell": {"method": "Both lattices are from r²SCAN+rVV10 in VASP, and the electrode is strained to fit the film. This is the pair's smallest fit, whose faces needn't be those that would grow. The learned potential PET-MAD, with D3's dispersion, relaxed 32 placings and chose the endings and how the two lie. r²SCAN+rVV10 in our DFT code then relaxed the stack to 0.01 eV/Å, within any symmetry that it nearly had, and with the electrode's last 3 Å held where that potential left it. The DFT runs have no spin. It wasn't searched for unstable modes, and nothing tests whether the two would react.", "film": {"bulk_lattice_lengths_A": [6.557, 6.557, 5.963], "atoms": 120, "thickness_between_outer_atoms_A": 22.7, "plane_at_the_interface_before_relaxing": "4 O"}, "electrode": {"bulk_lattice_lengths_A": [2.979, 2.979, 2.979], "atoms": 48, "thickness_between_outer_atoms_A": 10.2, "plane_at_the_interface_before_relaxing": "6 Ru", "strain_in_the_plane": "+3.8% and +0.1%"}, "shortest_distance_across": "2.05 Å, from the electrode's Ru to the film's O"}, "definitions": "The permittivity is along the film's normal. For a film of thickness t, 1/C per area is t/(ε ε₀) plus this one interface's inverse capacitance, and a capacitor's other interface adds its own. t counts from where the film would begin if all its atoms had the density of its middle, and each Å by which that plane is moved into the film adds 11.29/ε m²/F. A negative value only means that the film acts thinner than t. The added oxide thickness is the same quantity in Å of SiO₂. The electrode's imperfect screening is included. A small part of that, the Fermi level's rise within its bands, was worked out from its levels outside the program. Here t counts from 1.28 Å above the electrode's highest atom. Our DFT code's own output counts t from the input's dielectric_boundary, midway between the two sides, and lacks that small part, so it prints another value.", "with_relaxed_ions": {"method": "r²SCAN+rVV10, on 5×3 k-points with 0.15 eV of Gaussian smearing. A charged sheet over the film draws in 3×10¹² electrons per cm², and the values come from a straight line through the potential's change in the film. The ions relax in its field, at 0 K, with the film free along its normal and in shear but clamped in its plane. Constant forces cancel those that the first relaxation left.", "program": "Our DFT code (PAW, 500 eV)", "known_error": "The permittivity was a median of 4% from measurements at room temperature, on 39 crystals, but four of the five measured above 30 came out 18 to 110% too high. The inverse capacitance failed its check, and in trials on about 40 stacks a thicker film, a tighter relaxation or an electrode's finer k-mesh moved it by up to 0.8 m²/F, but for one that then fell into another structure.", "errors_from_the_lines_bend_and_any_leak_alone": {"permittivity": 0.0009, "inverse_capacitance_m2_per_F": 0.0009}, "static_permittivity": 11.4, "inverse_interface_capacitance_m2_per_F": 0.4, "added_oxide_thickness_A": 0.2}, "with_frozen_ions": {"method": "r²SCAN+rVV10, on 5×3 k-points with 0.15 eV of Gaussian smearing. A charged sheet over the film draws in 3×10¹² electrons per cm², and the values come from a straight line through the potential's change in the film. The ions are frozen.", "program": "Our DFT code (PAW, 500 eV)", "known_error": "The permittivity was 5% too high on average, against 36 measured crystals. This inverse capacitance wasn't compared with measurements. A k-mesh twice as fine moved it by up to 0.3 m²/F on ten electrodes. VASP repeated it within 0.5 on five of the six stacks that had a value in both codes.", "errors_from_the_lines_bend_and_any_leak_alone": {"permittivity": 0.002, "inverse_capacitance_m2_per_F": 0.02}, "electronic_permittivity": 3.67, "inverse_interface_capacitance_m2_per_F": -0.2, "added_oxide_thickness_A": -0.1}, "bulk_crystal": {"method": "The dielectric response of the film's bulk crystal in r²SCAN+rVV10, along the film's normal, at 0 K and in a fixed cell", "program": "our DFT code", "known_error": "Against measurements, the electronic value was 5% too high on average (41 crystals). The static one was a median of 5% off (43), but up to 60% too high where a mode is soft, and over three times too high in rutile.", "pressure_at_this_lattice_GPa": 0.7, "static_permittivity": 11.4, "electronic_permittivity": 3.66}, "structure": {"about": "As relaxed above. The first 120 atoms are the film's.", "cell_in_the_plane_A": [[3.225, 5.015], [-7.8, 5.015]], "symbols": "O O Hf Si O O O O Hf Si O O O O Hf Si O O O O Hf Si O O O O Hf Si O O O O Hf Si O O O O Hf Si O O O O Hf Si O O O O Hf Si O O O O Hf Si O O O O Hf Si O O O O Hf Si O O O O Hf Si O O O O Hf Si O O O O Hf Si O O O O Hf Si O O O O Hf Si O O O O Hf Si O O O O Hf Si O O O O Hf Si O O Al Ru Al Ru Al Ru Al Ru Al Ru Al Ru Al Ru Al Ru Al Ru Al Ru Al Ru Al Ru Al Ru Al Ru Al Ru Al Ru Al Ru Al Ru Al Ru Al Ru Al Ru Al Ru Al Ru Al Ru", "positions_A": "0.28 3.59 40.46; -4.85 6.45 40.46; -3.43 7.53 39.43; -5.04 5.02 39.68; -0.87 4.71 38.73; -3.70 5.33 38.73; -4.86 7.96 38.03; 0.29 2.08 38.03; -2.29 5.02 37.22; 1.61 2.51 37.19; 1.47 3.87 36.34; -6.05 6.16 36.34; -3.30 6.16 35.75; -1.28 3.88 35.75; -5.04 5.02 34.88; -3.43 7.53 34.88; -4.73 7.09 34.02; 0.16 2.95 34.02; -6.50 5.46 33.42; 1.92 4.58 33.42; 1.61 2.51 32.56; -2.29 5.02 32.56; -0.14 1.37 31.70; -4.43 8.67 31.70; 0.61 3.65 31.09; -5.18 6.39 31.09; -3.43 7.53 30.23; -5.04 5.02 30.23; -0.83 4.58 29.38; -3.74 5.46 29.37; -4.89 7.97 28.77; 0.31 2.07 28.77; -2.29 5.02 27.91; 1.61 2.51 27.91; 1.47 3.88 27.05; -6.05 6.16 27.05; -3.29 6.16 26.45; -1.28 3.88 26.44; -5.04 5.02 25.59; -3.43 7.53 25.59; -4.73 7.09 24.73; 0.16 2.95 24.72; -6.49 5.45 24.12; 1.93 4.57 24.12; 1.62 2.50 23.26; -2.29 5.02 23.26; -0.14 1.37 22.41; -4.43 8.67 22.40; 0.62 3.65 21.81; -5.19 6.38 21.78; -3.43 7.53 20.93; -5.04 5.02 20.91; -0.84 4.56 20.10; -3.74 5.47 20.05; -4.86 7.90 19.44; 0.29 2.07 19.48; 3.18 5.01 18.65; 1.59 2.50 18.59; 1.47 3.98 17.89; -6.18 6.08 17.76; -5.23 3.59 40.46; 0.66 6.45 40.46; -1.14 2.51 39.43; 0.47 5.02 39.68; -6.39 4.71 38.73; 1.81 5.33 38.73; -2.58 2.94 38.03; -2.00 7.10 38.03; 0.00 0.00 37.22; -3.90 2.51 37.19; -4.04 3.87 36.34; -0.54 6.16 36.34; -1.01 1.15 35.75; -3.57 8.89 35.75; 0.47 5.02 34.88; -1.14 2.51 34.88; -2.44 2.07 34.02; -2.13 7.97 34.02; -0.98 5.46 33.42; -3.59 4.58 33.42; -3.90 2.51 32.56; 3.23 5.02 32.56; -2.43 6.39 31.70; -2.15 3.65 31.70; -4.90 3.65 31.09; 0.33 6.39 31.09; -1.14 2.51 30.23; 0.47 5.02 30.23; -6.35 4.58 29.37; 1.77 5.46 29.38; -2.60 2.95 28.77; -1.98 7.09 28.77; 3.22 5.02 27.91; -3.90 2.51 27.91; -4.04 3.88 27.05; -0.53 6.16 27.05; -1.00 1.14 26.44; -3.57 8.89 26.45; 0.47 5.02 25.58; -1.14 2.51 25.58; -2.45 2.07 24.72; -2.13 7.97 24.73; -0.99 5.46 24.12; -3.59 4.58 24.12; -0.68 7.53 23.26; 3.23 5.01 23.26; -2.43 6.39 22.40; -2.15 3.65 22.41; -4.90 3.66 21.78; 0.32 6.39 21.81; -1.14 2.51 20.95; 0.47 5.02 20.95; -6.35 4.56 20.05; 1.77 5.47 20.10; -2.58 2.95 19.48; -2.00 7.15 19.44; -2.24 5.03 18.65; -3.88 2.52 18.59; -3.91 3.96 17.76; -0.53 6.06 17.89; -4.55 2.93 6.00; -3.43 7.53 7.22; -4.55 2.93 8.78; -3.43 7.53 10.22; -4.51 2.84 11.65; -3.43 7.53 13.10; -1.35 8.10 14.44; -3.43 7.53 15.99; -1.95 1.26 6.00; -0.83 5.85 7.22; -1.95 1.26 8.78; -0.81 5.84 10.21; -1.97 1.23 11.72; -0.82 5.85 13.33; -1.89 1.34 14.78; -1.36 6.22 16.03; -7.15 4.60 6.00; 1.77 4.18 7.22; -7.15 4.60 8.78; 1.75 4.20 10.21; -7.24 4.61 11.66; 1.76 4.19 13.33; -6.99 4.67 14.46; 2.30 3.82 16.03; -2.94 5.44 6.00; -5.04 5.02 7.22; -2.94 5.44 8.78; -5.04 5.02 10.24; -2.84 5.43 11.66; -5.04 5.02 12.96; -3.10 5.37 14.46; -5.04 5.02 16.17; -0.34 3.77 6.00; -2.44 3.35 7.22; -0.34 3.77 8.78; -2.43 3.34 10.22; -0.32 3.80 11.72; -2.41 3.32 13.13; -0.40 3.68 14.78; -2.66 3.50 16.02; -5.54 7.11 6.00; 0.16 1.68 7.22; -5.54 7.11 8.78; 0.14 1.68 10.22; -5.58 7.19 11.65; 0.13 1.70 13.13; -5.51 6.95 14.44; 0.38 1.52 16.02"}, "run_times": ["structure search with the learned potential PET-MAD and D3 (168 atoms): 392 s on 16 vCPUs (AMD EPYC).", "r²SCAN+rVV10 relaxation of the stack in our DFT code (168 atoms): 392 s on 16 vCPUs (AMD EPYC).", "r²SCAN+rVV10 gating of the stack with frozen ions in our DFT code (168 atoms): 751 s on 16 vCPUs (AMD EPYC).", "r²SCAN+rVV10 gating of the stack with relaxed ions in our DFT code (168 atoms): 1,560 s on 32 vCPUs (AMD EPYC).", "r²SCAN+rVV10 dielectric response of the bulk crystal in our DFT code (12 atoms): 65 s on 16 vCPUs (AMD EPYC)."]}